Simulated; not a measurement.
{"formula": "CuPuGeTe3", "space_group": "P2_1/m", "property": "orbital make-up of the electronic states", "method": {"name": "r²SCAN+rVV10, with Löwdin's projections of the states", "program": "our DFT code", "known_error": "In our tests on 61 crystals, our DFT code and VASP agreed within 0.05 eV on a centre and 1 point on a share nine times in ten, but another choice of orbitals often changes a share by 10 to 60% of itself, and typically moves a centre by 0.1 eV, or by 0.3 for an early metal's d and 0.7 for a metal's p."}, "notes": ["Our DFT code projects the states on free atoms' orbitals, made orthogonal by Löwdin's method, and our own script averages over energy, so counts and shares are approximate.", "A shell's centre is the mean energy of the middle 80% of its filled states, over all its element's atoms, and its marks are the means around their 10% and 90% points. Its count includes its share of the bonds, so a formally empty shell has one too.", "Energies are from the valence-band top, and states are counted down to −12 eV, or −17 for Pu 6d, Ge 4s, Ge 4p, Te 5s and Te 5p. A shell may have gaps between its marks, so its centre is a mean and needn't be a level. Weight in a distant band can pull a mark far out, and the centre too.", "In reality the 5f states of Pu are much changed by spin–orbit coupling and by correlation, which are left out, so their figures are only a rough guide.", "The shares of the highest filled and the lowest empty state are means over any states that are degenerate with them. Those within 0.3 eV can differ, since a flatter band nearby can outweigh that state.", "The rest of the states lies in shells that aren't named, such as most elements' outer s, or in no orbital, as between the atoms. Most metals' empty p shells aren't projected on, so their neighbours' counts and shares take in part of that weight.", "The d shell of Pu is wide enough to take in part of the neighbours' states, so its weight in the filled states can be too high.", "These states are calculated without spin–orbit coupling, which would split Te 5p.", "The remaining notes are on the crystal's structure and ground state.", "A partly filled 5f shell has several states in r²SCAN, and a calculation can end in one that is up to 0.1 eV per atom above the lowest, with another gap and another ranking of the magnetic orders.", "r²SCAN+rVV10 can choose the wrong magnetic order, or give one to a crystal that really has none."], "caution": "The crystal's structure or ground state is in some doubt; see the notes after the results.", "values": {"filled_shells": {"Cu 3d": {"electrons_per_atom": 9.8, "centre_eV": -2.62, "lower_mark_eV": -3.8, "upper_mark_eV": -1.4}, "Pu 6d": {"electrons_per_atom": 2.2, "centre_eV": null, "lower_mark_eV": null, "upper_mark_eV": -0.9}, "Pu 5f": {"electrons_per_atom": 5.4, "centre_eV": -1.12, "lower_mark_eV": -2.0, "upper_mark_eV": -0.5}, "Ge 4s": {"electrons_per_atom": 1.9, "centre_eV": -7.19, "lower_mark_eV": -11.2, "upper_mark_eV": -1.1}, "Ge 4p": {"electrons_per_atom": 2.1, "centre_eV": null, "lower_mark_eV": null, "upper_mark_eV": -1.6}, "Te 5s": {"electrons_per_atom": 1.7, "centre_eV": -11.32, "lower_mark_eV": -12.2, "upper_mark_eV": -7.7}, "Te 5p": {"electrons_per_atom": 4.3, "centre_eV": -2.83, "lower_mark_eV": -5.3, "upper_mark_eV": -0.8}}, "shares_within_0.3_eV_of_the_valence_band_top_percent": {"Te 5p": 46, "Pu 5f": 25, "Cu 3d": 13, "Pu 6d": 7, "Ge 4s": 4, "Ge 4p": 2, "the rest": 3}, "shares_within_0.3_eV_of_the_conduction_band_bottom_percent": {"Pu 5f": 84, "Te 5p": 8, "Pu 6d": 3, "Ge 4p": 2, "Cu 3d": 1, "the rest": 1}, "shares_of_the_highest_filled_state_percent": {"Te 5p": 48, "Pu 5f": 28, "Cu 3d": 16, "Pu 6d": 5, "Ge 4p": 2, "the rest": 1}, "shares_of_the_lowest_empty_state_percent": {"Pu 5f": 98, "Te 5p": 1, "Ge 4p": 1}}, "structure": {"cell": {"a": 8.833, "b": 4.141, "c": 9.135, "beta": 101.55}, "sites": [["Cu", "2e", 0.0668, 0.25, 0.0636], ["Pu", "2e", 0.1639, 0.25, 0.7343], ["Ge", "2e", 0.6516, 0.25, 0.6462], ["Te", "2e", 0.1125, 0.25, 0.3639], ["Te", "2e", 0.5801, 0.25, 0.3295], ["Te", "2e", 0.7639, 0.25, 0.9907]], "relaxed_in": "r²SCAN+rVV10", "starting_structure": "a calculated one from the Alexandria database"}, "ground_state": {"method": "r²SCAN+rVV10", "program": "our DFT code", "energy_above_hull_meV_per_atom": 72, "magnetic_order": "antiferromagnetic"}, "notes_on_the_results": {"notes": ["Part of Pu 6d lies far down, among the s bands, which pull its lower mark down to −11.4 eV, and can pull its centre too, which comes out at −4.02 eV, so neither is given as a value.", "Part of Ge 4p lies far down, among the s bands, which pull its lower mark down to −10.8 eV, and can pull its centre too, which comes out at −4.25 eV, so neither is given as a value.", "The remaining notes are on the crystal's structure and ground state.", "The ground state's moments on plutonium are the spins alone, without the orbital moments that spin–orbit coupling brings. The real moments on plutonium, and their order, may be quite different, or they may vanish.", "The ground state's band edges weren't searched for again with spin–orbit coupling, so its gap with that may be too wide.", "In r²SCAN+rVV10, a gap as narrow as this crystal's is often half the real one, or less."]}, "run_times": {"this_property": ["Our DFT code, r²SCAN+rVV10 single point with density of states (24 atoms, 84 k-points, 392-point k-mesh for the density of states, spin-polarised): 18 min on 32 vCPUs (AMD EPYC)."]}}